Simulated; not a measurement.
{"step": "SiCl* → Cl* + Si*", "face": "Rh(111)", "about": "Part of a network of reactions for the thermal atomic layer deposition of Rh on itself. The slab was cut from the crystal at rev-vdW-DF2's lattice (a = 3.811 Å), and is 6.6 Å thick, with its lowest 50% of atoms held. In rev-vdW-DF2's tests of this slab with Cl, CO and an adatom, a finer k-mesh than the energies' moved an energy of adsorption by up to 0.01 eV (0.6%), a wider cell (where the site was the same) by 0.04 eV (2.1%), and more held layers by 0.06 eV (3.0%), where the percentages are of those energies' mean size. The clean slab has no moment in rev-vdW-DF2, but r²SCAN+rVV10 has a magnetic state that is 3 meV an atom lower, which isn't used.", "method": "Plane-wave PAW DFT in our DFT code. rev-vdW-DF2 made the structures and vibrations, from starts that learned potentials proposed, and r²SCAN+rVV10, optB88-vdW and RPBE are single points on those structures. optB88-vdW is close kin to rev-vdW-DF2, so their agreement shows little, and RPBE has no dispersion, so it binds large fragments too weakly. A star marks what is adsorbed. Each fragment is alone in its cell on a clean face, where a film that grows is crowded and rough. Energies are electronic, with no zero-point energy unless they say so. The slab is Rh64, with its lowest 32 atoms held, in a cell of 1.01 nm² by 22.5 Å, with a dipole correction. Its k-mesh is 2×2 shifted for structures and 3×3 shifted for energies, which are extrapolated from a Gaussian smearing of 0.2 eV. Each energy had a search for lower electronic states. rev-vdW-DF2's also tested for a magnet, and the other methods have spin only where it found one. Wavenumbers are with the slab held still, so by the reduced mass the stretch of a bond to one of its atoms is too low, by up to about half where that atom is much the lighter. Reactants and products are each at their lowest found, and apart, from runs that aren't among those timed here. Atoms count as bonded within 1.22 times the sum of their covalent radii plus 0.1 Å, and hollows of different stacking aren't told apart.", "search": "The learned potential PET-MAD began 18 scans and 40 guesses with the bonds half made, and refined the lowest, which it also tried at 24 other places. Another learned potential climbed from 32 copies of the lowest tops. DFT tried 4 of the lowest paths, and a lower one may exist. Moves between sites and conformers are taken to be faster than the step. One calculator jumped between all these structures, which is the likely cause of any warning on its trajectory's energy.", "known_errors": ["Against 15 barriers of small molecules on Ru, Rh, Ir and NiAl, derived from measurements (three are those of functionals that match molecular beams, one of them RPBE), the mean absolute error was 0.41 eV (46% of the mean size) in rev-vdW-DF2, 0.50 (55%) in r²SCAN+rVV10, 0.35 (39%) in optB88-vdW and 0.16 (18%) in RPBE. On average rev-vdW-DF2 put the 7 from the gas 0.56 eV (77%) too low, the 5 splittings on the surface 0.29 eV (31%) too low and the 3 recombinations 0.28 eV (22%) too high. In rev-vdW-DF2, 29 differences between them of over 0.2 eV (0.87 on average) were 58% off, and 86% had the right sign. So rev-vdW-DF2 missed our pass mark (0.2 eV and 25%, with differences under 50% off and 85% right in sign). RPBE met it. Trends between faces are barely tested. No measured case had a halogen, a precursor or a large ligand, or was on Mo or a silicide.", "A random 162 steps were searched again on PET-MAD alone, about three times as hard and from another seed. In rev-vdW-DF2 its top was over 0.1 eV lower (about 14% of a typical barrier) in 24, and that much higher in 11. Only 10 of the lower ones were converged saddles that lead to the products, and those were at most 0.5 eV lower.", "As a test of the program alone, VASP made r²SCAN+rVV10 single points on the same structures for 1099 steps of smaller fragments without spin. Its barriers differed from our DFT code's by a mean 0.004 eV (0.6% of their mean size), and by at most 0.03."], "outcome": "The top is a saddle that was converged on DFT's forces, with a negative curvature along its mode. DFT relaxations from its two sides gave the structures before and after it. Those could stop at 0.05 eV/Å, so either may be a shelf and no true minimum.", "top_above_the_reactants_eV": {"rev-vdW-DF2": 0.75, "r²SCAN+rVV10": 0.81, "optB88-vdW": 0.76, "RPBE": 1.06, "range": "0.31 eV, 37% of their mean size (0.06 eV without RPBE)"}, "reaction_energy_eV": {"rev-vdW-DF2": 0.05, "r²SCAN+rVV10": -0.01, "optB88-vdW": 0.11, "RPBE": 0.49, "range": "0.50 eV, 303% of their mean size (0.12 eV without RPBE)", "signs": "too near zero to tell"}, "rates": {"about": "By transition-state theory, at kT/h over the highest in free energy of the top and the two sides, with no tunnelling, diffusion or count of equivalent paths. Where two fragments meet, a constant is per site, and is to be multiplied by both coverages. The adsorbate's atoms vibrate harmonically on a rigid slab, with imaginary modes and those under 50 cm⁻¹ raised to that, which understates the entropy of what is loosely bound.", "°C": [200, 300, 400], "forward": {"rev-vdW-DF2_zero_point_change_to_the_top_eV": -0.02, "rev-vdW-DF2_prefactor_over_the_top_at_300_°C_per_s": "3.2e+12", "log10_rate_constant_per_s": {"rev-vdW-DF2": [4.8, 6.1, 7.1], "r²SCAN+rVV10": [4.2, 5.6, 6.7], "optB88-vdW": [4.6, 6.0, 7.0], "RPBE": [1.5, 3.4, 4.8], "range": [3.3, 2.7, 2.3], "range_without_RPBE": [0.6, 0.5, 0.4]}}, "backward": {"rev-vdW-DF2_zero_point_change_to_the_top_eV": -0.02, "rev-vdW-DF2_prefactor_over_the_top_at_300_°C_per_s": "1.0e+13", "log10_rate_constant_per_s": {"rev-vdW-DF2": [5.8, 7.0, 7.9], "r²SCAN+rVV10": [4.5, 6.0, 7.0], "optB88-vdW": [6.2, 7.4, 8.2], "RPBE": [7.1, 8.2, 8.9], "range": [2.6, 2.2, 1.9], "range_without_RPBE": [1.7, 1.4, 1.2]}}}, "in_rev-vdW-DF2": {"apart": {"SiCl*": "Si to 3 Rh", "Cl*": "Cl to 3 Rh", "Si*": "Si to 3 Rh"}, "along_the_path": {"before": {"eV_against_the_top_on_the_structures_mesh": -0.77, "parting_Si1–Cl2_Å": 2.05, "bonded": "Si to 3 Rh"}, "top": {"eV_against_the_top_on_the_structures_mesh": 0.0, "parting_Si1–Cl2_Å": 2.6, "bonded": "Si to 3 Rh; Cl to 1 Rh"}, "after": {"eV_against_the_top_on_the_structures_mesh": -0.51, "parting_Si1–Cl2_Å": 3.57, "bonded": "Si to 3 Rh; Cl to 3 Rh"}}, "at_the_top": {"bonds_to_the_slab_Å": {"Si1–Rh(s)": [2.29, 2.3, 2.46], "Cl2–Rh(s)": [2.38]}, "own_bonds_Å": {"Si1–Cl2": 2.6}, "bader_charge_e": 0.42, "bader_charges_e": {"Si1": 0.88, "Cl2": -0.45}, "work_function_eV": {"clean": 5.43, "with_it": 5.4}, "d_band_centre_of_the_bonded_atoms_when_clean_eV": -1.77, "largest_move_of_a_slab_atom_Å": 0.11, "wavenumbers_cm-1": "104i 15 148 232 245 311", "structure_Å": "Si1 0.00 0.00 1.75; Cl2 -0.07 2.54 2.33; Rh(s) 1.43 -0.62 0.07; Rh(s) 0.00 1.79 0.07; Rh(s) -1.42 -0.62 0.06"}}, "run_times": ["a search for a fragment's poses with the learned potential PET-MAD (66 atoms): 94 s on 16 vCPUs (AMD EPYC).", "a search for a step's saddles with the learned potential PET-MAD (66 atoms): 383 s on 16 vCPUs (AMD EPYC).", "rev-vdW-DF2 search for a saddle and its ends in our DFT code, with the learned potential PET-MAD choosing the steps, 2 runs (66 atoms): 444 to 1,101 s each on 16 vCPUs (Intel Xeon).", "rev-vdW-DF2 relaxation of a slab in our DFT code (64 atoms): 27 s on 16 vCPUs (AMD EPYC).", "rev-vdW-DF2 single point on a slab in our DFT code, with a search for lower electronic states, 3 runs (64 to 66 atoms): 21 to 781 s each on 16 vCPUs (AMD EPYC, Intel Xeon).", "r²SCAN+rVV10 single point on a slab in our DFT code, with a search for lower electronic states, 2 runs (64 to 66 atoms): 103 to 391 s each on 16 vCPUs (AMD EPYC, Intel Xeon).", "optB88-vdW single point on a slab in our DFT code, with a search for lower electronic states, 2 runs (64 to 66 atoms): 43 to 55 s each on 16 vCPUs (AMD EPYC, Intel Xeon).", "RPBE single point on a slab in our DFT code, with a search for lower electronic states, 2 runs (64 to 66 atoms): 26 to 47 s each on 16 vCPUs (AMD EPYC).", "searches for saddles and their ends with a learned potential, and not DFT (66 atoms): 7 s on one shared H100.", "rev-vdW-DF2 force constants of an adsorbate by finite differences in our DFT code (66 atoms): 114 s on 16 vCPUs (AMD EPYC)."]}